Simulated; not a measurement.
{"material": "amorphous Ge₀.₉Ti₀.₁O₂ on monolayer WS₂", "family": "amorphous insulators on monolayer channels", "design": {"channel": "WS2", "host": "Ge", "guest": "Ti", "share": 0.1, "nitrogen": 0}, "what": "one periodic stack of amorphous Ge₀.₉Ti₀.₁O₂ and monolayer WS₂, with two interfaces", "formula": "Ti4W12Ge37H8O86S24", "method": "A stack is periodic, with one perfect trigonal prismatic sheet of 12 formula units between the two faces of a film of the insulator. The film was melted and quenched alone by the learned potential PET-MAD, with every mass set to 25 u, and four hydrogens on each face, which extra anions balance (two H₂O in an oxide). Restraints kept it within 21 Å, the anions apart, and each hydrogen on an anion near its face. That potential, with D3's dispersion, laid the sheet on the film and set the stack's height. Then r²SCAN+rVV10 relaxed its atoms for up to about eight steps at Γ, and r²SCAN at one other k-point lined up the sheet and the film's middle by the potentials at their atoms. The insulator's edges are medians over 6 cells of the glass alone, which PET-MAD quenched and r²SCAN relaxed. They are from PBE0 with 1/ε∞ of exact exchange, in one snapshot of PET-MAD's zero-point and 300 K vibrations. The sheet is cut from the 2H crystal, as r²SCAN+rVV10 relaxes that. Its edges are the free sheet's in HSE06, each moved as spin–orbit coupling moves r²SCAN's. The code is our DFT code, but for the crystal, the spin–orbit shifts and the glass's ε∞, which are VASP's.", "check_against_measurements": {"summary": "This method failed its check, against 20 barriers for holes by photoemission on MoS₂ and WS₂ of one or more layers. A change of insulator was 1.31 eV off (root mean square), where 0.5 was allowed and predicting no change gives 1.28. The values were 1.0 eV off, and the worst, one each of TiO₂ and ZnO, 2.5 eV. Three changes of channel on silica were 0.95 eV off, against 0.57. Six conduction edges by internal photoemission were from 0.4 eV too low to 1.4 eV too high. These figures are from before hydrogen was tethered to the anions in the melt. The channel's gap, which the barrier for electrons subtracts, is unchecked, as are the density, the permittivity and the bonds.", "properties": {}}, "caveats": ["The barriers rest on the dipoles of the film's faces, which the potential and the assumed amount of hydrogen set, and the standard errors leave that out. The potential feels no long-range field, and nothing keeps a film unpolarised. So a stack's barriers are for the film's middle, between faces whose own can differ by 2 eV. An insulator that is grown on a sheet may meet it quite differently, and its screening of the sheet's gap isn't included.", "A stack has a gap if r²SCAN gives it over 0.3 eV at its one k-point. The others are averaged in, and the mean is unsound if they are the majority.", "By our own rule, a cell is partly crystallised if its cations' strongest Bragg peak is over half a perfect crystal's. Glassy ones have 0.15 to 0.4 of it, and some lie between.", "The hybrid's gaps of these glasses can miss those of real films by about 2 eV either way. Silica's is 9.9 eV against a measured 8.9 (Afanas'ev and Stesmans, 2000).", "The quick quench leaves defects in some films, such as molecules of water, or silicon with under four anions."], "this_stack": {"electron_barrier_ev": 0.372, "hole_barrier_ev": 4.28, "r2scan_gap_at_one_k_point_ev": 1.736}, "mean_of_all_stacks": {"electron_barrier_ev": 0.272, "hole_barrier_ev": 4.384, "percent_with_a_gap": 100.0}, "partly_crystallised": false, "strongest_bragg_peak_of_the_cations": 0.32, "closest_pair_across_without_hydrogen": {"atoms": "S–O", "angstrom": 2.87}, "hydrogens_on_no_anion": 0, "oxygens_with_two_or_more_hydrogens": 0, "quench_ps": 15.3, "structure_from_learned_potential": {"lattice_angstrom": [[10.97, 0.0, 0.0], [-5.485, 9.5, 0.0], [0.0, 0.0, 27.024]], "sites_fractional": [["W", 0.1678, 0.6752, 0.0605], ["S", 0.8334, 0.3427, 0.0018], ["S", 0.8327, 0.3415, 0.1173], ["W", 0.3336, 0.0086, 0.0596], ["S", 0.0022, 0.6749, 0.0032], ["S", 0.9995, 0.6751, 0.118], ["W", 0.165, 0.1739, 0.0585], ["S", 0.8335, 0.8425, 0.0023], ["S", 0.8328, 0.8415, 0.1176], ["W", 0.3332, 0.5093, 0.059], ["S", 0.9984, 0.1751, 0.0013], ["S", 0.0008, 0.1758, 0.1171], ["W", 0.5002, 0.8424, 0.0592], ["S", 0.1659, 0.5088, 0.0018], ["S", 0.1672, 0.5072, 0.1176], ["W", 0.4998, 0.3413, 0.0592], ["S", 0.1661, 0.0065, 0.0014], ["S", 0.1667, 0.0093, 0.1171], ["W", 0.6663, 0.6757, 0.0595], ["S", 0.3336, 0.3423, 0.001], ["S", 0.3315, 0.3401, 0.1155], ["W", 0.8332, 0.0088, 0.0598], ["S", 0.5005, 0.6758, 0.0012], ["S", 0.5001, 0.6765, 0.1164], ["W", 0.6665, 0.1751, 0.0593], ["S", 0.3326, 0.8415, 0.0019], ["S", 0.3347, 0.8431, 0.1177], ["W", 0.8334, 0.5085, 0.0599], ["S", 0.5, 0.1751, 0.0016], ["S", 0.5003, 0.1759, 0.1172], ["W", 1.0, 0.8417, 0.0598], ["S", 0.667, 0.5087, 0.0022], ["S", 0.6652, 0.5084, 0.1172], ["W", 0.9998, 0.3416, 0.0596], ["S", 0.6672, 0.009, 0.0016], ["S", 0.6665, 0.0093, 0.1174], ["Ge", 0.0534, 0.8277, 0.7153], ["O", 0.8967, 0.287, 0.6275], ["O", 0.3133, 0.1939, 0.627], ["O", 0.6307, 0.0123, 0.6435], ["O", 0.4203, 0.6579, 0.8054], ["Ge", 0.3371, 0.6663, 0.4447], ["O", 0.8633, 0.3751, 0.834], ["O", 0.4572, 0.851, 0.4418], ["O", 0.1022, 0.2997, 0.5575], ["O", 0.3186, 0.2311, 0.7282], ["Ti", 0.6909, 0.9329, 0.6017], ["Ge", 0.98, 0.6416, 0.5421], ["O", 0.4708, 0.9723, 0.7315], ["Ge", 0.5799, 0.98, 0.4791], ["O", 0.1112, 0.9749, 0.6761], ["Ge", 0.7183, 0.5805, 0.8762], ["O", 0.6151, 0.2324, 0.681], ["O", 0.4633, 0.3478, 0.3897], ["Ge", 0.7661, 0.7254, 0.3107], ["Ge", 0.86, 0.9772, 0.4551], ["Ti", 0.7079, 0.3539, 0.6306], ["O", 0.9475, 0.0402, 0.7867], ["Ge", 0.4321, 0.6038, 0.6574], ["O", 0.8702, 0.7347, 0.7146], ["O", 0.428, 0.5094, 0.2034], ["Ge", 0.0664, 0.7753, 0.3432], ["O", 0.2628, 0.6291, 0.3828], ["O", 0.2375, 0.1062, 0.3306], ["O", 0.1789, 0.6651, 0.4656], ["O", 0.6655, 0.6172, 0.2616], ["O", 0.8451, 0.0556, 0.5683], ["Ge", 0.9577, 0.3168, 0.2864], ["O", 0.9963, 0.9574, 0.8817], ["O", 0.2896, 0.4622, 0.8854], ["O", 0.4929, 0.1257, 0.3263], ["O", 0.9582, 0.688, 0.4813], ["O", 0.205, 0.3914, 0.7738], ["O", 0.2276, 0.3547, 0.3582], ["Ge", 0.4984, 0.1783, 0.5344], ["Ge", 0.2758, 0.5746, 0.7638], ["O", 0.3385, 0.0232, 0.5446], ["O", 0.6599, 0.1602, 0.9017], ["Ge", 0.0403, 0.0987, 0.8423], ["O", 0.0307, 0.4388, 0.7125], ["O", 0.4793, 0.7391, 0.6124], ["Ge", 0.0304, 0.3963, 0.582], ["O", 0.1687, 0.6395, 0.7847], ["Ge", 0.8295, 0.0215, 0.3408], ["Ge", 0.9615, 0.2705, 0.6862], ["O", 0.4127, 0.6021, 0.3025], ["O", 0.3558, 0.0537, 0.2357], ["Ge", 0.3249, 0.0303, 0.3003], ["Ge", 0.0183, 0.1144, 0.5482], ["Ge", 0.7882, 0.0175, 0.7648], ["O", 0.7676, 0.8822, 0.2994], ["O", 0.113, 0.7717, 0.5785], ["O", 0.9419, 0.7705, 0.3024], ["O", 0.4618, 0.4273, 0.809], ["O", 0.1192, 0.8645, 0.4013], ["Ge", 0.7278, 0.6523, 0.5122], ["O", 0.3536, 0.4562, 0.6181], ["Ge", 0.44, 0.5475, 0.8467], ["Ge", 0.2068, 0.801, 0.8104], ["O", 0.8895, 0.9694, 0.3922], ["O", 0.5716, 0.8863, 0.5373], ["Ge", 0.9676, 0.7879, 0.8701], ["O", 0.0898, 0.0224, 0.5758], ["Ge", 0.4327, 0.3589, 0.5984], ["Ge", 0.7363, 0.7635, 0.6942], ["O", 0.3522, 0.9747, 0.6411], ["O", 0.6458, 0.4008, 0.8824], ["O", 0.381, 0.9127, 0.8272], ["O", 0.221, 0.8474, 0.307], ["Ge", 0.2542, 0.5174, 0.3367], ["O", 0.1257, 0.7315, 0.6908], ["O", 0.6766, 0.0242, 0.8096], ["O", 0.6359, 0.2333, 0.5772], ["Ge", 0.2029, 0.16, 0.6783], ["O", 0.5584, 0.1279, 0.4827], ["O", 0.7756, 0.8162, 0.4857], ["Ti", 0.5642, 0.5284, 0.4129], ["Ge", 0.4717, 0.6959, 0.5473], ["O", 0.8009, 0.3104, 0.3065], ["O", 0.3252, 0.6197, 0.7019], ["O", 0.328, 0.6109, 0.5115], ["O", 0.6959, 0.852, 0.7393], ["O", 0.9574, 0.4695, 0.5425], ["Ge", 0.6509, 0.1408, 0.3071], ["Ge", 0.0448, 0.5631, 0.6669], ["O", 0.8767, 0.5159, 0.6467], ["O", 0.8198, 0.6288, 0.5605], ["O", 0.9643, 0.174, 0.3136], ["O", 0.6855, 0.0456, 0.3514], ["O", 0.6363, 0.0784, 0.2457], ["O", 0.9528, 0.2985, 0.2216], ["O", 0.1451, 0.5398, 0.62], ["O", 0.4446, 0.3079, 0.5375], ["Ge", 0.3018, 0.3032, 0.7832], ["Ge", 0.4829, 0.522, 0.2647], ["Ge", 0.5237, 0.0311, 0.7915], ["O", 0.0076, 0.2239, 0.8703], ["Ge", 0.6899, 0.2833, 0.8549], ["Ge", 0.0686, 0.7015, 0.4319], ["O", 0.7711, 0.852, 0.638], ["O", 0.1102, 0.4762, 0.2976], ["O", 0.5825, 0.6258, 0.5496], ["O", 0.9946, 0.6107, 0.3749], ["Ge", 0.5096, 0.0503, 0.6725], ["O", 0.4205, 0.3504, 0.2856], ["O", 0.5731, 0.6088, 0.6893], ["O", 0.8237, 0.1505, 0.7222], ["O", 0.8564, 0.6798, 0.9189], ["O", 0.086, 0.2209, 0.6729], ["O", 0.1197, 0.7767, 0.8672], ["O", 0.6904, 0.642, 0.3661], ["O", 0.5977, 0.4307, 0.6247], ["O", 0.1268, 0.8779, 0.7746], ["O", 0.453, 0.5946, 0.4312], ["O", 0.6626, 0.5247, 0.4663], ["O", 0.2179, 0.1716, 0.8275], ["O", 0.5671, 0.2029, 0.8062], ["Ti", 0.2163, 0.9606, 0.5945], ["O", 0.5863, 0.6248, 0.885], ["O", 0.8319, 0.6822, 0.8265], ["Ge", 0.3367, 0.2867, 0.3433], ["O", 0.7525, 0.0527, 0.4596], ["O", 0.0186, 0.0912, 0.4841], ["H", 0.2775, 0.9809, 0.2176], ["H", 0.3328, 0.4334, 0.1996], ["H", 0.5474, 0.0605, 0.2316], ["H", 0.8609, 0.2217, 0.2125], ["H", 0.6846, 0.0923, 0.89], ["H", 0.0977, 0.3095, 0.8762], ["H", 0.3154, 0.4384, 0.9167], ["H", 0.9132, 0.3261, 0.8433]]}, "structure_after_r2scan": {"lattice_angstrom": [[10.97, 0.0, 0.0], [-5.485, 9.5, 0.0], [0.0, 0.0, 27.024]], "sites_fractional": [["W", 0.1965, 0.7053, 0.0616], ["S", 0.8625, 0.372, 0.0024], ["S", 0.862, 0.3718, 0.1185], ["W", 0.3628, 0.0384, 0.0612], ["S", 0.0315, 0.7055, 0.0036], ["S", 0.0288, 0.7047, 0.1193], ["W", 0.1955, 0.2048, 0.061], ["S", 0.8627, 0.8719, 0.0031], ["S", 0.8624, 0.8714, 0.1192], ["W", 0.3629, 0.5388, 0.0613], ["S", 0.0291, 0.2048, 0.0028], ["S", 0.0293, 0.2053, 0.1191], ["W", 0.5296, 0.8718, 0.0611], ["S", 0.1961, 0.5389, 0.0031], ["S", 0.1951, 0.5374, 0.1191], ["W", 0.5287, 0.3709, 0.0613], ["S", 0.196, 0.038, 0.003], ["S", 0.1957, 0.0383, 0.1192], ["W", 0.6958, 0.7051, 0.061], ["S", 0.3624, 0.3719, 0.003], ["S", 0.3621, 0.3712, 0.1191], ["W", 0.8629, 0.0383, 0.0611], ["S", 0.5291, 0.7053, 0.0029], ["S", 0.5301, 0.7056, 0.119], ["W", 0.6957, 0.2052, 0.0606], ["S", 0.3627, 0.8717, 0.0032], ["S", 0.3634, 0.8721, 0.1195], ["W", 0.8626, 0.5385, 0.0608], ["S", 0.5285, 0.2047, 0.0029], ["S", 0.5298, 0.2049, 0.1193], ["W", 0.0292, 0.8715, 0.0611], ["S", 0.6939, 0.5368, 0.0035], ["S", 0.6958, 0.5383, 0.1191], ["W", 0.0288, 0.3714, 0.0608], ["S", 0.6963, 0.0378, 0.0031], ["S", 0.6965, 0.0392, 0.1191], ["Ge", 0.0541, 0.819, 0.7134], ["O", 0.8963, 0.2781, 0.6237], ["O", 0.3135, 0.1841, 0.6253], ["O", 0.6297, 0.0009, 0.6416], ["O", 0.4226, 0.6512, 0.8038], ["Ge", 0.3304, 0.6638, 0.4481], ["O", 0.8664, 0.3719, 0.8322], ["O", 0.4862, 0.8312, 0.4377], ["O", 0.0989, 0.2911, 0.5528], ["O", 0.3188, 0.227, 0.7253], ["Ti", 0.6895, 0.9219, 0.5993], ["Ge", 0.9708, 0.6338, 0.5431], ["O", 0.476, 0.9675, 0.7301], ["Ge", 0.5831, 0.9693, 0.4768], ["O", 0.1118, 0.9672, 0.6743], ["Ge", 0.724, 0.5775, 0.8756], ["O", 0.619, 0.2251, 0.6776], ["O", 0.4483, 0.3442, 0.3791], ["Ge", 0.7336, 0.7078, 0.3104], ["Ge", 0.8568, 0.9647, 0.4532], ["Ti", 0.7065, 0.3451, 0.6268], ["O", 0.9513, 0.0342, 0.7836], ["Ge", 0.4308, 0.5917, 0.656], ["O", 0.871, 0.7252, 0.712], ["O", 0.377, 0.5556, 0.2139], ["Ge", 0.0339, 0.7614, 0.3438], ["O", 0.2073, 0.5715, 0.4007], ["O", 0.2126, 0.0888, 0.3273], ["O", 0.2245, 0.7464, 0.464], ["O", 0.6161, 0.5955, 0.2656], ["O", 0.8441, 0.0458, 0.5668], ["Ge", 0.9275, 0.3089, 0.2912], ["O", 0.0009, 0.9527, 0.8792], ["O", 0.2927, 0.4527, 0.8829], ["O", 0.4633, 0.0971, 0.3318], ["O", 0.9586, 0.6856, 0.4826], ["O", 0.2044, 0.3843, 0.7712], ["O", 0.1857, 0.316, 0.3646], ["Ge", 0.4916, 0.1625, 0.5322], ["Ge", 0.2784, 0.5681, 0.7626], ["O", 0.3317, 0.01, 0.5448], ["O", 0.6593, 0.1563, 0.9001], ["Ge", 0.043, 0.0926, 0.8397], ["O", 0.0259, 0.4294, 0.7092], ["O", 0.4772, 0.7268, 0.6112], ["Ge", 0.0308, 0.3896, 0.5788], ["O", 0.1707, 0.6338, 0.7819], ["Ge", 0.8099, 0.0075, 0.34], ["Ge", 0.9596, 0.262, 0.6829], ["O", 0.3808, 0.5822, 0.3209], ["O", 0.3484, 0.0372, 0.238], ["Ge", 0.3011, 0.009, 0.3011], ["Ge", 0.0165, 0.1046, 0.5458], ["Ge", 0.7907, 0.0093, 0.7621], ["O", 0.7523, 0.8714, 0.2973], ["O", 0.0993, 0.7616, 0.5815], ["O", 0.9015, 0.729, 0.3018], ["O", 0.4639, 0.4227, 0.8058], ["O", 0.0867, 0.8671, 0.3991], ["Ge", 0.7151, 0.636, 0.508], ["O", 0.3504, 0.4433, 0.617], ["Ge", 0.4441, 0.5412, 0.8452], ["Ge", 0.2102, 0.7949, 0.8084], ["O", 0.8785, 0.9586, 0.3899], ["O", 0.5667, 0.8761, 0.5365], ["Ge", 0.9731, 0.7832, 0.8693], ["O", 0.0893, 0.0184, 0.5765], ["Ge", 0.4299, 0.3479, 0.5955], ["Ge", 0.7362, 0.7527, 0.6915], ["O", 0.3517, 0.9665, 0.6409], ["O", 0.6465, 0.397, 0.8792], ["O", 0.3843, 0.9058, 0.825], ["O", 0.1886, 0.8277, 0.3077], ["Ge", 0.2137, 0.4832, 0.3491], ["O", 0.1254, 0.7227, 0.6882], ["O", 0.6808, 0.0161, 0.8073], ["O", 0.632, 0.2211, 0.5741], ["Ge", 0.2021, 0.1529, 0.6761], ["O", 0.5464, 0.1077, 0.4801], ["O", 0.7676, 0.8052, 0.4854], ["Ti", 0.5428, 0.5143, 0.4109], ["Ge", 0.4627, 0.6855, 0.5461], ["O", 0.7719, 0.2958, 0.316], ["O", 0.3252, 0.6098, 0.7002], ["O", 0.3089, 0.6095, 0.5141], ["O", 0.6982, 0.8446, 0.7357], ["O", 0.9624, 0.4674, 0.5392], ["Ge", 0.6262, 0.1233, 0.313], ["Ge", 0.0439, 0.555, 0.6637], ["O", 0.878, 0.5087, 0.6407], ["O", 0.803, 0.6089, 0.5575], ["O", 0.936, 0.1599, 0.3105], ["O", 0.6646, 0.0254, 0.3553], ["O", 0.6236, 0.07, 0.2513], ["O", 0.9277, 0.3158, 0.2266], ["O", 0.1458, 0.5304, 0.6177], ["O", 0.4395, 0.2938, 0.5348], ["Ge", 0.3032, 0.2982, 0.7809], ["Ge", 0.4336, 0.5196, 0.2693], ["Ge", 0.529, 0.0253, 0.7904], ["O", 0.0076, 0.2169, 0.8668], ["Ge", 0.6932, 0.2798, 0.8534], ["Ge", 0.0767, 0.7223, 0.4334], ["O", 0.7687, 0.8376, 0.6346], ["O", 0.0824, 0.4619, 0.3072], ["O", 0.5659, 0.6069, 0.5446], ["O", 0.9934, 0.6116, 0.3806], ["Ge", 0.5113, 0.0424, 0.6708], ["O", 0.3569, 0.338, 0.2791], ["O", 0.5727, 0.5976, 0.6875], ["O", 0.8237, 0.1417, 0.7194], ["O", 0.8626, 0.6763, 0.9181], ["O", 0.0831, 0.2109, 0.6691], ["O", 0.1244, 0.771, 0.8651], ["O", 0.6709, 0.647, 0.3694], ["O", 0.5943, 0.4198, 0.6222], ["O", 0.1303, 0.8712, 0.7719], ["O", 0.4307, 0.5711, 0.4357], ["O", 0.6508, 0.5091, 0.4623], ["O", 0.2199, 0.1645, 0.8243], ["O", 0.5715, 0.1971, 0.8043], ["Ti", 0.2118, 0.9515, 0.5953], ["O", 0.5919, 0.6225, 0.8824], ["O", 0.8378, 0.6777, 0.8254], ["Ge", 0.3033, 0.2691, 0.3393], ["O", 0.7603, 0.0515, 0.4627], ["O", 0.0177, 0.0715, 0.4826], ["H", 0.2718, 0.9758, 0.2164], ["H", 0.2757, 0.5127, 0.2131], ["H", 0.5361, 0.0499, 0.2352], ["H", 0.8373, 0.2416, 0.2148], ["H", 0.7129, 0.1091, 0.8958], ["H", 0.0967, 0.3002, 0.8759], ["H", 0.3187, 0.4419, 0.9164], ["H", 0.9175, 0.3239, 0.8411]]}, "definitions": "The barrier for holes is the channel's valence edge less the insulator's, and that for electrons is the insulator's conduction edge less the channel's. By our own rule, the glass's valence edge passes over one filled level for every 20 anions, which in oxides usually puts it 0.2 to 0.7 eV under the highest, and with nitrogen can put it further. Its conduction edge passes over up to as many empty levels that are spread over fewer than ten atoms.", "run_times": ["r²SCAN and HSE06 on the channel in our DFT code, 2 runs (3 to 12 atoms): 22 to 28 s each on 16 vCPUs (AMD EPYC, Intel Xeon).", "melt, quench and vibrations of the glass with PET-MAD, 6 runs (114 atoms): 1,868 to 2,656 s each on 4 vCPUs (AMD EPYC).", "r²SCAN relaxation of the glass in our DFT code, 6 runs (114 atoms): 169 to 753 s each on 16 vCPUs (AMD EPYC).", "levels of the glass in our DFT code, once with HSE06 and twice with dielectric-dependent PBE0, 6 runs (114 atoms): 479 to 889 s each on 16 vCPUs (AMD EPYC, Intel Xeon).", "melt and quench of the film with PET-MAD, 16 runs (135 atoms): 2,053 to 2,672 s each on 4 vCPUs (AMD EPYC).", "relaxation of the sheet on the film with PET-MAD and D3, 16 runs (171 atoms): 471 to 652 s each on 4 vCPUs (AMD EPYC).", "r²SCAN+rVV10 relaxation of the stack in our DFT code, 16 runs (171 atoms): 88 to 171 s each on 16 vCPUs (AMD EPYC, Intel Xeon)."]}